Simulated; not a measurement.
{"formula": "La5Si2Sb", "space_group": "I4/mcm", "property": "a calculation that gave no result", "of": {"calculation": "magnetocrystalline anisotropy", "settings": {"functional": "r2SCAN", "self-consistent": false}}, "method": {"name": "magnetocrystalline anisotropy, for the crystal as relaxed in r²SCAN", "program": "dft"}, "notes": ["The remaining notes are on the crystal's structure and ground state.", "r²SCAN can give a metal moments that are too large, or that the real one lacks, and can choose the wrong order."], "structure": {"cell": {"a": 8.118, "c": 14.677}, "sites": [["La", "4c", 0, 0, 0], ["La", "16l", 0.1731, 0.6731, 0.1389], ["Si", "8h", 0.3867, 0.8867, 0], ["Sb", "4a", 0, 0, 0.25]], "relaxed_in": "r²SCAN", "starting_structure": "a calculated one from the Alexandria database"}, "ground_state": {"method": "r²SCAN", "program": "dft", "energy_above_hull_meV_per_atom": 15, "magnetic_order": "ferromagnetic"}, "notes_on_the_results": {"notes": ["The anisotropy is not settled, since the spins' response to spin–orbit coupling could not be solved."]}, "run_times": {"this_calculation": ["r²SCAN single point with force-theorem magnetic anisotropy, stopped by an error (16 atoms, 75 k-points, spin-polarised): 64 s on 16 vCPUs (AMD EPYC)."]}}